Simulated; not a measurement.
{"formula": "CaBi2S4", "space_group": "Pnma", "property": "band gap under pressure", "method": {"name": "r²SCAN+rVV10, from cells of slightly less and more volume with the shape and atoms relaxed, at 0 K", "program": "dft", "known_error": "In our tests of r²SCAN on nine mostly stiff crystals without moments, the gap's dE/d ln V was on average 1.0 eV from the measured one and its dE/dP 7 meV per GPa, though a soft crystal's error per GPa can be many times that."}, "notes": ["The slopes leave out spin–orbit coupling, which can change them.", "The remaining notes are on the crystal's structure and ground state.", "Without spin–orbit coupling, the gap in r²SCAN+rVV10 of a compound of Pb, Bi or Po can be far wider than the real one, as it is in PbTe and Bi₂Te₃.", "With spin–orbit coupling a gap in r²SCAN+rVV10 is usually too narrow, so it needn't be nearer the real one than the gap without."], "caution": "Some of these results are doubtful; see the notes after them.", "structure": {"cell": {"a": 13.52, "b": 3.936, "c": 13.21}, "sites": [["Ca", "4c", 0.125, 0.25, 0.0944], ["Bi", "4c", 0.3491, 0.25, 0.311], ["Bi", "4c", 0.3919, 0.25, 0.9226], ["S", "4c", 0.0339, 0.25, 0.894], ["S", "4c", 0.2558, 0.25, 0.4889], ["S", "4c", 0.2949, 0.25, 0.7427], ["S", "4c", 0.4794, 0.25, 0.1283]], "relaxed_in": "r²SCAN+rVV10", "starting_structure": "a calculated one from the Alexandria database"}, "values": {"gap_slope_with_pressure_meV_per_GPa": 15.4, "gap_slope_with_log_volume_eV": -0.82, "least_direct_gap_slope_with_log_volume_eV": -1.16, "hydrostatic_bulk_modulus_GPa": 53.4}, "ground_state": {"method": "r²SCAN+rVV10", "program": "dft", "energy_above_hull_meV_per_atom": 23, "band_gap_eV": 1.77, "band_gap_with_spin_orbit_eV": 1.13, "magnetic_order": "none"}, "notes_on_the_results": {"notes": ["With 2% less and more volume (steps of 0.02 in ln V), and the shape and atoms relaxed, the pressure changes by +1.14 and −0.99 GPa, which is a bulk modulus of 53.4 GPa. Each 1% of volume changes a by 0.44%, b by 0.28% and c by 0.28%.", "The r²SCAN+rVV10 gap changes by +18 meV when squeezed and by −15 meV when stretched, so dE/d ln V is −0.82 eV and dE/dP is 15.4 meV per GPa.", "The least direct gap changes by +24 meV when squeezed and by −22 meV when stretched, so its dE/d ln V is −1.16 eV and its dE/dP is 21.7 meV per GPa.", "A slope of under 1 eV in the volume is within the method's error, so even its sign is unsure."]}, "run_times": {"this_property": ["r²SCAN+rVV10 relaxation in a fixed cell, 8 runs (28 atoms, 56 k-points): from 26 s to 62 s (both of those: 4 steps) on 16 vCPUs, summing to 5.5 min.", "r²SCAN+rVV10 single point with band energies, 3 runs (28 atoms, 12 k-points, bands at 18 k-points): 13 to 14 s each on 16 vCPUs, summing to 41 s.", "Together these used 99 vCPU-minutes."]}}